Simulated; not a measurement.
{"formula": "PbIn2SnCl6", "space_group": "R3", "property": "effective masses", "method": {"name": "r²SCAN+rVV10 without spin–orbit coupling or phonons, as the bare bands' conductivity masses, averaged over each edge's carriers at 300 K", "program": "The DFT code and BoltzTraP2 26.3.1"}, "notes": ["A carrier's mass is the harmonic mean over directions.", "The distance to the next band is the least at one k-point, among the states within 0.1 eV of the edge.", "Spin–orbit coupling on its heavy atoms can change the masses markedly.", "Coordinates of k are in the reciprocal axes of the conventional cell.", "The remaining notes are on the crystal's structure and ground state.", "Without spin–orbit coupling, the gap in r²SCAN+rVV10 of a halide of Tl or Pb is typically about 10% too narrow.", "With spin–orbit coupling a gap in r²SCAN+rVV10 is usually too narrow, so it needn't be nearer the real one than the gap without."], "caution": "Some of these results are doubtful; see the notes after them.", "structure": {"cell": {"a": 8.084, "c": 15.442}, "sites": [["Pb", "3a", 0, 0, 0], ["In", "3a", 0, 0, 0.259], ["In", "3a", 0, 0, 0.7598], ["Sn", "3a", 0, 0, 0.5031], ["Cl", "9b", 0.0643, 0.4225, 0.7856], ["Cl", "9b", 0.068, 0.6355, 0.2821]], "relaxed_in": "r²SCAN+rVV10", "starting_structure": "a calculated one from the Alexandria database"}, "values": {"electron_mass_mₑ": 1.0, "electron_masses_by_direction_mₑ": {"in the ab plane": 1.2, "along c": 0.82}, "electron_density_of_states_mass_mₑ": 3.2, "effective_density_of_conduction_states_at_300_K_per_cm3": 1.5e+20, "conduction_bottom_at": "near k = (0, 0.62, 0.48)", "distance_to_the_next_conduction_band_eV": 0.04, "hole_mass_mₑ": 4.1, "hole_masses_by_direction_mₑ": {"in the ab plane": 3.0, "along c": 14}, "hole_density_of_states_mass_mₑ": 4.0, "effective_density_of_valence_states_at_300_K_per_cm3": 2e+20, "valence_top_at": "zone-boundary point k = (0, 0, 1.5)", "distance_to_the_next_valence_band_eV": 0.06}, "ground_state": {"method": "r²SCAN+rVV10", "program": "dft", "energy_above_hull_meV_per_atom": 63, "magnetic_order": "none"}, "notes_on_the_results": {"notes": ["The remaining notes are on the crystal's structure and ground state.", "The crystal's relaxation moved far from the starting structure."], "on_the_method": {"known_error": "We have no test on bands as narrow as its holes', whose masses depend strongly on the functional, and whose real carriers often hop as small polarons."}}, "run_times": {"this_property": ["r²SCAN+rVV10 single point with band energies, 2 runs (10 atoms, 50 k-points): 10 s (bands at 1 k-point) and 17 s (bands at 32 k-points) on 4 vCPUs (Intel Xeon).", "r²SCAN+rVV10 single point with band energies, 5 runs (10 atoms, 50 k-points): from 10 s (bands at 54 k-points) to 23 s (bands at 265 k-points) on 16 vCPUs (Intel Xeon), summing to 94 s.", "BoltzTraP2, band interpolation and Boltzmann transport (10 atoms, 5 bands, 559 irreducible k-points): 17 s on 4 vCPUs (Intel Xeon).", "Together these used 28 vCPU-minutes."]}}